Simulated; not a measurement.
{"formula": "CeS2", "space_group": "P2_1/c", "property": "electric field gradients and quadrupole couplings", "method": {"name": "r²SCAN", "program": "dft", "known_error": "In our tests on 74 crystals, none a known magnet or with a U, 83 quadrupole couplings lay typically 10% from the measured ones, but small ones can be far off, and in four salts with nearly degenerate d orbitals Fe's Mössbauer splittings were mostly 1.6 to 3 times too large."}, "notes": ["The gradients are for atoms at rest. Vzz is the tensor's principal value of largest size. A coupling is the size of eQVzz/h, for the isotope's tabulated quadrupole moment Q (Stone, IAEA, INDC(NDS)-0833, 2021). A site's number counts its element's sites in the structure's order.", "Spin–orbit coupling is left out, which can move the gradients at and beside Ce. In our tests it moved some heavy elements' by next to nothing, and Bi's in Bi₂Se₃ by over half.", "The gradients are those of the magnetic state, whose order, uneven filling of the orbitals or slight distortion can give a site a gradient or an asymmetry that the structure's symmetry forbids. Where it makes a site's atoms differ, the largest is given. An NQR line leaves out the hyperfine field of that order, which would split it.", "The remaining notes are on the crystal's structure and ground state.", "r²SCAN leaves the 4f electron of trivalent Ce at the Fermi level, which can make an insulator a metal. A partly filled 4f shell has several states in r²SCAN, and a calculation can end in one that is up to 0.1 eV per atom above the lowest.", "r²SCAN can give a metal moments that are too large, or that the real one lacks, and can choose the wrong order."], "caution": "Some of these results are doubtful; see the notes after them.", "structure": {"cell": {"a": 8.152, "b": 4.083, "c": 8.122, "beta": 90.15}, "sites": [["Ce", "4e", 0.2229, 0.2121, 0.3718], ["S", "4e", 0.1345, 0.7395, 0.1258], ["S", "4e", 0.4971, 0.6525, 0.3937]], "relaxed_in": "r²SCAN", "starting_structure": "a calculated one from the Materials Project"}, "values": {"sites": {"Ce": {"Vzz_1e21_V_per_m2": null}, "S1": {"Vzz_1e21_V_per_m2": -2.52, "asymmetry": 0.85, "Vzz_axis": "along a (towards a neighbouring Ce)", "isotope": "33S", "quadrupole_coupling_size_MHz": 4.24, "highest_NQR_line_MHz": 2.36}, "S2": {"Vzz_1e21_V_per_m2": 23.4, "asymmetry": 0.19, "Vzz_axis": "towards a neighbouring S", "isotope": "33S", "quadrupole_coupling_size_MHz": 39.3, "highest_NQR_line_MHz": 19.8}}}, "ground_state": {"method": "r²SCAN", "program": "dft", "energy_above_hull_meV_per_atom": 8, "magnetic_order": "ferromagnetic", "kind_of_order_is_decided_in_this_method": false}, "notes_on_the_results": {"notes": ["In 10²¹ V/m², Vzz comes out as +6.15 (asymmetry 0.87) at Ce. That isn't given as a value, since the f shell may be partly filled, and this calculation can't be relied on for which of its orbitals are filled.", "By Löwdin's projections, S1's p orbital along the axis of Vzz holds 1.61 electrons, and the two across it 1.56 each on average; S2's p orbital along the axis of Vzz holds 1.08 electrons, and the two across it 1.65 each on average. These counts move charge from anions to cations, so they compare only between sites with like neighbours, and to about 0.03 electron. In our tests such counts followed large changes of a gradient, but not always those of about 10%.", "Where the asymmetry is near 1, Vzz's sign and axis say little.", "The remaining notes are on the crystal's structure and ground state.", "The magnetic order is undecided, since the lowest states are too close to rank with confidence.", "The ground state's bands, in r²SCAN, touch or overlap only slightly, and that functional can close a real gap."]}, "run_times": {"this_property": ["r²SCAN single point with electric field gradients, 2 runs (12 atoms, spin-polarised): 5.3 min (324 k-points) and 12 min (720 k-points) on 16 vCPUs (AMD EPYC).", "r²SCAN single point (12 atoms, 336 k-points, spin-polarised): 4.9 min on 16 vCPUs (AMD EPYC).", "Together these used 6.0 vCPU-hours."]}}